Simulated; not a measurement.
{"material": "amorphous Sb₂₂As₂₀S₃₂Se₂₆", "family": "infrared chalcogenide glasses", "design": {"base": "S", "second": "As", "second_percent": 20, "third": "Se", "third_percent": 26, "fourth": "Sb", "fourth_percent": 22}, "nominal_atomic_percent": {"As": 20.0, "S": 32.0, "Sb": 22.0, "Se": 26.0}, "method": "One cell of this glass, which learned potentials quenched from the melt and DFT then relaxed. One cell's values scatter about the glass's. The melts were cooled under a load, which was chosen to bring six trial glasses near their measured densities. So fast a quench leaves more disorder than a real glass has, and the composition may really crystallise or unmix. VASP then calculated the cells in r²SCAN+rVV10 at one k-point, without spin. A learned potential proposes how the ions follow a strain or a field, and directions in which it slides are pinned. That can leave one cell's modulus a fifth too high. The moduli are Voigt's averages, an upper bound. Neighbours are counted within 0.4 Å of the sum of their covalent radii but not across four-membered rings, and their means are over the atoms. The mean bond length averages each kind of bond's median. The formation energy is from the elements' crystals and molecules, with no correction. The electrons' responses are plain r²SCAN's. The spectrum is of independent electrons on a finer mesh, with the empty bands raised by HSE06's shift. Tauc's line is fitted where α is 100,000 to 400,000 per cm. The index is at 1550 nm, from that spectrum alone. The index leaves out the defects' absorption, below the Tauc gap or under 0.25 eV in r²SCAN. A nearly gapless cell's index can be a fifth from the others'.", "check_against_measurements": {"summary": "Against measurements on chalcogenide films and glasses, this method's mean error, and its root-mean-square error in a change, were: density 3% low and 4% (32 cases, and 1 with no value); Young's modulus 14% low and 20% (32 cases); index 7% high and 11% (18 cases); dielectric constant κ 4% high and 24% (8 cases, and 2 with no value); Tauc gap 22% low and 29% (27 cases). Over amorphous materials of all sorts, they were 1% high and 2% for 50 bond lengths, and 1% high and 13% for 53 coordination numbers. Between like materials the Tauc gap did no better than predicting no change. There were too few cases to judge dielectric constant κ. No formation energy or thermal conductivity was compared.", "properties": {"density": {"bar": "met", "least_change_taken_as_resolved": "10%"}, "Young's modulus": {"bar": "missed, with an error in a change of 20%, against a bar of 13% and 44% for predicting no change", "least_change_taken_as_resolved": "22%"}, "refractive index": {"bar": "missed, with an error in a change of 11%, against a bar of 3.5% and 22% for predicting no change", "least_change_taken_as_resolved": "13%"}, "mean bond length": {"bar": "missed, with an error in a change of 2.7% among films, against a bar of 2% and 22% for predicting no change", "least_change_taken_as_resolved": "4%"}, "mean coordination number": {"bar": "missed, with an error in a change of 13% (15% among films), against a bar of 10% and 69% for predicting no change", "least_change_taken_as_resolved": "17%"}}, "failed": {"Tauc gap, between like materials": "an error in a change of 29%, against a bar of 9% and 24% for predicting no change"}}, "atoms_in_the_cell": {"As": 20, "S": 32, "Sb": 22, "Se": 26}, "density_g_per_cm3": 4.337, "youngs_modulus_gpa": 18.075, "mean_coordination": 2.5, "mean_bond_length_angstrom": 2.481, "formation_energy_ev_per_atom": -0.117, "static_dielectric_constant": 20.504, "refractive_index": 2.999, "tauc_gap_ev": 1.47, "bulk_modulus_gpa": 14.815, "shear_modulus_gpa": 6.97, "electronic_dielectric_constant": 8.763, "hse06_gap_between_levels_at_gamma_ev": 1.365, "failures": [], "structure_from_the_learned_potential": {"cubic_cell_side_angstrom": 14.054, "positions_angstrom": {"As": [[1.966, 13.579, 14.039], [12.985, 0.928, 1.44], [2.552, 6.344, 8.333], [0.612, 13.77, 4.519], [6.402, 8.576, 11.441], [2.536, 12.094, 1.925], [1.045, 6.474, 0.611], [12.837, 2.422, 5.452], [3.95, 7.71, 6.804], [10.853, 13.178, 6.349], [8.943, 4.292, 4.497], [8.688, 0.384, 6.24], [6.705, 4.604, 1.722], [5.132, 1.001, 0.628], [0.259, 3.087, 8.945], [13.63, 8.254, 8.164], [8.888, 13.331, 9.446], [12.081, 4.161, 2.026], [4.182, 12.603, 9.197], [3.997, 0.954, 10.996]], "S": [[10.77, 0.661, 0.999], [0.406, 3.197, 4.105], [6.256, 10.03, 13.075], [2.153, 2.207, 11.56], [2.213, 11.328, 12.232], [10.453, 3.755, 10.19], [5.298, 3.574, 3.132], [6.693, 11.234, 5.396], [12.593, 0.007, 3.51], [10.845, 12.561, 8.511], [9.3, 7.166, 9.637], [4.934, 13.868, 12.732], [7.936, 5.223, 12.391], [10.528, 7.86, 4.595], [11.851, 9.79, 1.848], [11.203, 4.625, 4.092], [9.765, 2.03, 7.322], [0.132, 0.875, 6.52], [4.785, 3.073, 13.775], [9.725, 13.858, 11.401], [7.995, 11.299, 10.175], [5.023, 8.57, 3.669], [0.932, 4.397, 13.931], [9.148, 1.002, 4.109], [2.227, 6.45, 3.452], [7.852, 5.933, 3.316], [0.371, 11.687, 5.189], [6.292, 3.142, 6.61], [3.501, 9.875, 6.952], [9.998, 10.754, 13.18], [5.664, 2.352, 10.403], [0.419, 4.936, 10.237]], "Sb": [[5.669, 6.114, 12.469], [7.526, 13.618, 2.964], [11.467, 5.979, 9.809], [4.542, 11.945, 4.383], [7.958, 11.994, 12.522], [0.475, 5.618, 5.09], [9.177, 7.36, 12.073], [3.195, 3.674, 1.539], [2.807, 9.253, 13.425], [12.096, 9.768, 4.996], [8.14, 3.741, 8.158], [4.386, 6.311, 4.566], [10.248, 7.881, 2.187], [9.977, 11.334, 1.522], [2.502, 4.642, 11.604], [5.443, 10.28, 8.422], [7.164, 8.858, 4.817], [10.28, 2.317, 13.248], [13.901, 11.248, 11.541], [4.636, 2.151, 8.101], [0.168, 12.308, 7.958], [12.085, 1.837, 10.079]], "Se": [[13.732, 12.9, 0.391], [5.777, 13.782, 7.911], [0.764, 8.295, 6.13], [0.788, 7.798, 12.562], [11.634, 9.378, 7.567], [4.916, 11.635, 1.767], [9.139, 5.555, 6.553], [4.191, 5.0, 9.398], [4.276, 8.876, 10.297], [1.6, 9.921, 1.568], [13.056, 6.452, 1.992], [5.372, 6.545, 0.976], [12.854, 4.129, 7.303], [2.136, 1.238, 1.857], [11.662, 6.617, 12.302], [0.313, 13.515, 10.437], [10.107, 4.446, 0.747], [9.972, 11.312, 5.08], [5.424, 0.347, 4.257], [7.526, 1.155, 0.877], [2.634, 13.014, 7.424], [6.262, 7.556, 7.25], [2.402, 4.681, 6.606], [12.771, 2.351, 12.524], [8.125, 9.536, 2.08], [0.948, 10.049, 9.317]]}}, "structure_relaxed_by_dft": {"cubic_cell_side_angstrom": 14.058, "positions_angstrom": {"As": [[1.978, 13.494, 0.111], [12.806, 0.779, 1.249], [2.751, 6.403, 8.378], [0.37, 13.804, 4.499], [6.699, 8.839, 11.717], [2.516, 12.007, 2.044], [1.267, 6.22, 0.434], [12.793, 2.66, 5.257], [4.159, 7.815, 6.873], [10.595, 13.0, 6.775], [9.114, 4.302, 4.36], [8.577, 0.358, 6.187], [6.609, 4.684, 1.65], [5.138, 1.176, 0.625], [0.167, 3.002, 8.73], [13.85, 8.286, 8.337], [8.463, 13.58, 9.663], [12.132, 4.094, 1.917], [3.69, 12.549, 9.249], [4.146, 0.673, 10.899]], "S": [[10.631, 0.469, 0.757], [0.561, 3.378, 4.113], [6.24, 10.283, 13.303], [2.182, 1.798, 11.155], [2.326, 11.309, 12.31], [10.389, 3.808, 9.997], [5.125, 3.687, 3.072], [7.018, 11.402, 5.08], [12.406, 0.037, 3.365], [9.535, 11.921, 8.489], [9.388, 7.33, 9.879], [4.926, 13.876, 12.807], [7.754, 5.155, 12.299], [10.464, 8.009, 4.701], [11.991, 9.619, 1.821], [11.305, 4.939, 3.887], [9.728, 2.002, 7.225], [13.647, 0.863, 6.386], [4.535, 3.171, 13.722], [9.79, 13.749, 11.482], [7.131, 12.047, 10.687], [5.054, 8.818, 3.666], [0.764, 4.188, 13.65], [9.231, 0.89, 4.093], [2.268, 6.727, 3.483], [7.829, 5.892, 3.281], [0.299, 11.719, 5.183], [6.287, 3.037, 6.516], [4.025, 10.032, 7.122], [10.009, 10.648, 13.131], [5.764, 2.022, 10.191], [0.455, 4.775, 10.122]], "Sb": [[5.647, 6.393, 12.47], [7.528, 13.738, 2.815], [11.518, 6.058, 9.843], [4.7, 12.051, 4.478], [8.104, 12.244, 12.918], [0.552, 5.814, 5.054], [9.268, 7.175, 12.335], [3.011, 3.608, 1.606], [3.049, 9.257, 13.489], [12.357, 9.782, 5.048], [8.16, 3.778, 8.02], [4.465, 6.554, 4.514], [10.402, 7.719, 2.315], [10.131, 11.166, 1.485], [2.393, 4.232, 11.656], [6.257, 10.116, 8.253], [7.369, 8.986, 4.516], [10.138, 2.195, 13.044], [13.93, 10.994, 11.987], [4.49, 2.719, 8.096], [13.953, 12.224, 8.296], [11.956, 1.884, 9.86]], "Se": [[13.738, 12.65, 0.469], [5.511, 12.97, 7.884], [1.117, 8.374, 6.38], [1.173, 7.584, 12.467], [11.868, 9.422, 7.638], [4.892, 11.756, 1.831], [9.254, 5.543, 6.428], [4.517, 5.036, 9.369], [4.818, 9.132, 10.242], [1.652, 9.805, 1.537], [13.251, 6.366, 1.754], [5.458, 6.738, 1.01], [12.793, 4.222, 7.192], [2.139, 1.124, 2.014], [11.765, 6.373, 12.374], [13.62, 13.2, 10.746], [10.091, 4.247, 0.776], [10.232, 11.335, 5.08], [5.525, 0.452, 4.248], [7.484, 1.551, 0.893], [2.115, 13.583, 7.836], [6.489, 7.523, 7.224], [2.448, 4.801, 6.62], [12.638, 2.265, 12.327], [8.219, 9.344, 1.905], [1.011, 10.122, 9.505]]}}, "run_times": ["melt and quench on a learned NEP in LAMMPS, and an anneal on PET-MAD-S 1.6, 6 runs (100 atoms): 773 to 1,222 s each on 4 vCPUs (AMD EPYC, Intel Xeon).", "r²SCAN+rVV10 relaxation in VASP, 6 runs (100 atoms): 381 to 1,585 s each on 16 vCPUs (AMD EPYC, Intel Xeon).", "r²SCAN response to a field in VASP, 4 runs (100 atoms): 1,327 to 2,372 s each on 16 vCPUs (AMD EPYC).", "r²SCAN+rVV10 force constants in VASP, 4 runs (100 atoms): 417 to 1,131 s each on 16 vCPUs (AMD EPYC, Intel Xeon).", "r²SCAN+rVV10 elastic constants in VASP, 6 runs (100 atoms): 644 to 1,311 s each on 16 vCPUs (AMD EPYC).", "HSE06 levels in VASP, 4 runs (100 atoms): 159 to 230 s each on 16 vCPUs (AMD EPYC).", "r²SCAN optical spectrum in VASP, 4 runs (100 atoms): 390 to 714 s each on 16 vCPUs (AMD EPYC, Intel Xeon)."]}